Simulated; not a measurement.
{"material": "Hf0.5Zr0.5O2, as a (011) film at -2% biaxial strain", "wanted": "its permittivity, stiffness and piezoelectric constants", "series": ["Hf0.5Zr0.5O2, in a cell of 32 formula units, as a film at -2% strain: the film's plane changes", "Hf0.5Zr0.5O2, in a cell of 32 formula units, as a (011) film: the strain changes", "Fluorite oxides, in a cell of 32 formula units, as a (011) film at -2% strain: the host changes"], "method": "Plane-wave PAW DFT in our DFT code, at 0 K, in a neutral periodic cell of 32 formula units, Hf16Zr16O64, with a smooth cutoff centred at 570 eV (510 in HSE06). Structures were searched with the learned potential PET-MAD, and relaxed on the forces of r²SCAN+rVV10. The cations are in one fixed quasi-random arrangement. The film is a bulk cell with no surfaces, whose plane is held at this strain from the same composition's stress-free polar phase (positive is tensile). It can stretch and shear out of that plane. The other phases are clamped to that plane, each in the lowest of the orientations that fit it best. One that wasn't found may last in an orientation that fits less well. Values in r²SCAN, PBEsol and LDA are each relaxed again in that functional, on its own lattice. Gaps are between the last filled and the first empty level on four k-points that include Γ, after a search for lower electronic states, and HSE06's are on the r²SCAN+rVV10 structures. Optical permittivities and Born charges are by perturbation theory, on k-points that our DFT code refines. The ions' harmonic response, the stiffness and the Berry phases are by finite differences on the k-point (¼, ¼, ¼).", "definitions": "Permittivities are relative and at fixed strain, stiffnesses are at fixed field, and piezoelectric constants are the proper ones. All are those of one domain, with no part from moving walls, hopping defects or a change of phase. Axes 1, 2 and 3 are x, y and z, which lie along or near each cell's a, b and c. In the polar phase a is the long axis, and c points along the polarisation as counted from the fluorite structure. The tetragonal phase has a cell like the fluorite's, and its fourfold axis is that of its largest shift, which is usually a. d33f is along the normal of the film, with the plane across it clamped. A mean is a third of the trace. Stiffnesses are the slopes of the stress in the strained state, and C13 is that of σ3. The effective polar frequency is that at which one vibration with all the Born charges' strength would give the ions' part of the permittivity. The shifts are means along axis 3, for a field or a strain along it, and linearity is tested only there. Coordinations are Hoppe's effective ones.", "known_errors": ["Mean errors of r²SCAN+rVV10 against measurements at room temperature, with marks that were set beforehand: monoclinic and polar fluorites' static permittivity, 17% on 4 values (mark 25%); bulk yttria-stabilised zirconia's static permittivity, 21% on 4 values (mark 20%) and 44% on 1 change with doping, which misses; doped tetragonal and cubic films' static permittivity, 41% on 6 values (mark 25%), which misses; yttria-stabilised zirconia's optical permittivity, 9% on 1 value (mark 10%).", "For HfO2 and its alloys alone, the sizes were off by these amounts: static permittivity −31 to +145% (8 values).", "For ZrO2 and its alloys alone, the sizes were off by these amounts: static permittivity −11 to +27% (6 values); optical permittivity +9% (1 value).", "Laboratories differ by up to about half on these permittivities. Stiffnesses, piezoelectric constants, strained films and uncompensated vacancies weren't checked against measurements.", "Against denser k-meshes, in one or two doped cells, the semilocal permittivities, stiffnesses and e33 moved by 0.2% at most, and the shears' e by under 2%, but the one k-point splits tetragonal HfO2's two equal principal values by up to 6%.", "In 16 polar cells VASP, along our DFT code's patterns of shifts, differed on average by 2.9% in the ions' part of ε33, 3.7% in e33 and 0.6% in C33.", "In 3 doped hafnias, the standard deviation between two or three quasi-random arrangements was 0 to 2% in the monoclinic phase's mean static permittivity, 1 to 5% in the polar one's, 18 to 39% in the tetragonal one's and 7 to 43% in e33.", "In 5 doped zirconias, the standard deviation between two or three quasi-random arrangements was 0 to 1% in the monoclinic phase's mean static permittivity, 1 to 10% in the polar one's, 2 to 7% in the tetragonal one's and 3 to 32% in e33."], "doubts": ["Some of these results are doubtful; see the notes after them."], "phases": {"polar orthorhombic (Pca2₁)": {"mean_static_permittivity": {"r²SCAN+rVV10": 21.9, "r²SCAN": 22.5, "PBEsol": 23.2, "LDA": 22.0}, "static_permittivity_normal_to_the_film": {"r²SCAN+rVV10": 23.7, "r²SCAN": 24.5, "PBEsol": 25.1, "LDA": 23.6}, "static_permittivity_11_22_33": {"r²SCAN+rVV10": [18.8, 23.9, 23.0], "r²SCAN": [19.2, 24.7, 23.5], "PBEsol": [19.9, 25.8, 23.8], "LDA": [18.9, 24.3, 22.7]}, "mean_optical_permittivity": {"r²SCAN+rVV10": 4.91, "r²SCAN": 4.89, "PBEsol": 5.34, "LDA": 5.34}, "e33_C_per_m2": {"r²SCAN+rVV10": -1.61, "r²SCAN": -1.37, "PBEsol": -1.51, "LDA": -1.79}, "e31_C_per_m2": {"r²SCAN+rVV10": -1.01, "r²SCAN": -1.11, "PBEsol": -0.94, "LDA": -0.8}, "e32_C_per_m2": {"r²SCAN+rVV10": -1.47, "r²SCAN": -1.42, "PBEsol": -1.39, "LDA": -1.39}, "e15_C_per_m2": {"r²SCAN+rVV10": -0.05, "r²SCAN": -0.07, "PBEsol": -0.05, "LDA": -0.01}, "e24_C_per_m2": {"r²SCAN+rVV10": 0.83, "r²SCAN": 0.85, "PBEsol": 0.89, "LDA": 0.9}, "d33f_pm_per_V": {"r²SCAN+rVV10": -1.1, "r²SCAN": -0.78, "PBEsol": -0.82, "LDA": -1.15}, "C11_C22_C33_GPa": {"r²SCAN+rVV10": [452, 436, 406], "r²SCAN": [440, 436, 414], "PBEsol": [434, 419, 392], "LDA": [463, 439, 401]}, "C23_C13_C12_GPa": {"r²SCAN+rVV10": [146, 142, 186], "r²SCAN": [146, 138, 178], "PBEsol": [144, 141, 182], "LDA": [153, 155, 200]}, "C44_C55_C66_GPa": {"r²SCAN+rVV10": [93, 104, 146], "r²SCAN": [91, 99, 141], "PBEsol": [85, 97, 138], "LDA": [90, 105, 147]}, "gap_eV": {"r²SCAN+rVV10": 4.57, "r²SCAN": 4.56, "PBEsol": 4.01, "LDA": 4.03, "HSE06": 5.71}, "lattice_constants_A": {"r²SCAN+rVV10": [5.145, 5.047, 5.054], "r²SCAN": [5.161, 5.056, 5.068], "PBEsol": [5.137, 5.042, 5.049], "LDA": [5.094, 5.006, 5.007]}, "what_explains_them_in_r²SCAN+rVV10": {"angles_deg": [87.8, 90.0, 90.0], "volume_per_cation_site_A3": 32.79, "density_g_per_cm3": 8.451, "by_element": {"Hf": {"coordination": 6.8, "bond_A": 2.12, "bader_charge_e": 2.73, "mean_born_charge_e": 5.25, "shift_against_O_pm_per_MV_per_cm": 0.71, "shift_against_O_pm_per_percent_of_strain": -1.14}, "Zr": {"coordination": 6.8, "bond_A": 2.133, "bader_charge_e": 2.69, "mean_born_charge_e": 5.34, "shift_against_O_pm_per_MV_per_cm": 0.75, "shift_against_O_pm_per_percent_of_strain": -1.18}, "O": {"coordination": 3.4, "bond_A": 2.125, "bader_charge_e": -1.35, "mean_born_charge_e": -2.65}}, "mean_stress_in_the_plane_GPa": -7.9, "anions'_mean_polar_shift_A": 0.298, "effective_polar_frequency_per_cm": 323, "ions'_part_of_the_permittivity_33": {"linear": 18.2, "between fields of ±1 MV/cm": 18.2}, "with_the_ions_clamped": {"e33_C_per_m2": 0.66, "C33_GPa": 462}, "ions'_part_of_e33_C_per_m2": {"linear": -2.27, "between strains of ±0.5%": -2.27}}}, "tetragonal (P4₂/nmc)": {"orientation": "It has its fourfold axis in the film's plane.", "mean_static_permittivity": {"r²SCAN": 24.3, "PBEsol": 140.3, "LDA": 54.2}, "static_permittivity_normal_to_the_film": {"r²SCAN": 25.2, "PBEsol": 359.2, "LDA": 105.9}, "static_permittivity's_principal_values": {"r²SCAN": [19.4, 25.2, 28.3], "PBEsol": [19.1, 42.5, 359.2], "LDA": [19.4, 37.4, 105.9]}, "mean_optical_permittivity": {"r²SCAN+rVV10": 4.96, "r²SCAN": 4.87, "PBEsol": 5.4, "LDA": 5.42}, "gap_eV": {"r²SCAN+rVV10": 4.75, "r²SCAN": 4.25, "PBEsol": 4.17, "LDA": 4.14, "HSE06": 5.87}, "lattice_constants_A": {"r²SCAN+rVV10": [5.145, 5.048, 5.048], "r²SCAN": [5.161, 5.13, 5.13], "PBEsol": [5.137, 5.04, 5.04], "LDA": [5.094, 4.999, 4.998]}, "share_of_Hf_and_Zr_with_eight_bonds_of_those_that_vacancies_allow": {"r²SCAN+rVV10": 1.0, "r²SCAN": 0.0, "PBEsol": 1.0, "LDA": 1.0}, "no_value": {"r²SCAN+rVV10": "It has a vibration that is unstable or too flat to judge, so nothing is given in which the ions move."}, "what_explains_them_in_r²SCAN+rVV10": {"angles_deg": [87.8, 90.0, 90.0], "volume_per_cation_site_A3": 32.76, "density_g_per_cm3": 8.459, "by_element": {"Hf": {"coordination": 6.8, "bond_A": 2.139, "bader_charge_e": 2.74, "mean_born_charge_e": 5.34}, "Zr": {"coordination": 6.9, "bond_A": 2.153, "bader_charge_e": 2.7, "mean_born_charge_e": 5.43}, "O": {"coordination": 3.4, "bond_A": 2.145, "bader_charge_e": -1.36, "mean_born_charge_e": -2.69}}, "mean_stress_in_the_plane_GPa": -4.9, "anions'_mean_tetragonal_shift_along_a_b_c_A": [0.24, 0.01, 0.01]}}, "monoclinic (P2₁/c)": {"orientation": "It has its long axis (when stress-free) at about 45° to the film's normal, its twofold axis in the film's plane and the normal within its acute angle.", "mean_static_permittivity": {"r²SCAN+rVV10": 20.5, "r²SCAN": 21.2, "PBEsol": 21.5, "LDA": 20.1}, "static_permittivity_normal_to_the_film": {"r²SCAN+rVV10": 18.2, "r²SCAN": 18.6, "PBEsol": 19.2, "LDA": 18.2}, "static_permittivity's_principal_values": {"r²SCAN+rVV10": [15.9, 21.0, 24.7], "r²SCAN": [16.3, 21.7, 25.6], "PBEsol": [16.7, 21.8, 25.9], "LDA": [15.9, 20.4, 24.1]}, "mean_optical_permittivity": {"r²SCAN+rVV10": 4.71, "r²SCAN": 4.69, "PBEsol": 5.11, "LDA": 5.12}, "gap_eV": {"r²SCAN+rVV10": 4.51, "r²SCAN": 4.53, "PBEsol": 3.95, "LDA": 3.94, "HSE06": 5.61}, "lattice_constants_A": {"r²SCAN+rVV10": [5.145, 5.135, 5.387], "r²SCAN": [5.161, 5.145, 5.401], "PBEsol": [5.137, 5.131, 5.38], "LDA": [5.094, 5.095, 5.334]}, "what_explains_them_in_r²SCAN+rVV10": {"angles_deg": [83.4, 90.0, 90.0], "volume_per_cation_site_A3": 35.35, "density_g_per_cm3": 7.839, "by_element": {"Hf": {"coordination": 6.5, "bond_A": 2.128, "bader_charge_e": 2.73, "mean_born_charge_e": 5.21, "shift_against_O_pm_per_MV_per_cm": 0.47}, "Zr": {"coordination": 6.5, "bond_A": 2.141, "bader_charge_e": 2.69, "mean_born_charge_e": 5.28, "shift_against_O_pm_per_MV_per_cm": 0.49}, "O": {"coordination": 3.3, "bond_A": 2.137, "bader_charge_e": -1.35, "mean_born_charge_e": -2.62}}, "mean_stress_in_the_plane_GPa": 4.3, "effective_polar_frequency_per_cm": 324, "ions'_part_of_the_permittivity_33": {"linear": 11.9, "between fields of ±1 MV/cm": 11.9}}}}, "changes": {"from": "Hf0.5Zr0.5O2, as a (011) film at 0% biaxial strain", "the polar phase's static permittivity normal to the film": {"r²SCAN+rVV10": -0.6, "r²SCAN": -0.7, "PBEsol": -0.6, "LDA": -0.5, "methods_agree_on_the_sign": "yes"}, "the polar phase's e33, in C/m²": {"r²SCAN+rVV10": -0.1, "r²SCAN": 0.0, "PBEsol": -0.08, "LDA": -0.18, "methods_agree_on_the_sign": "too close to tell"}, "the polar phase's d33 with its plane clamped, in pm/V": {"r²SCAN+rVV10": 0.8, "r²SCAN": 1.0, "PBEsol": 0.89, "LDA": 0.59, "methods_agree_on_the_sign": "yes"}, "the tetragonal phase's static permittivity normal to the film, with its fourfold axis in the film's plane": {"r²SCAN": -109.9, "PBEsol": 250.3, "LDA": 31.5, "methods_agree_on_the_sign": "no"}, "the monoclinic phase's static permittivity normal to the film, with its long axis (when stress-free) at about 45° to the film's normal, its twofold axis in the film's plane and the normal within its acute angle": {"r²SCAN+rVV10": -1.6, "r²SCAN": -1.9, "PBEsol": -1.6, "LDA": -1.2, "methods_agree_on_the_sign": "yes"}}, "r²SCAN+rVV10_structure_of_the_polar_phase": {"cell_A": [[10.291, 0.0, 0.0], [-0.002, 10.091, 0.183], [-0.002, 0.213, 10.106]], "fractional_positions": {"Hf": "0.9851 0.9909 0.9989; 0.9850 0.9903 0.4992; 0.0168 0.7595 0.2518; 0.9850 0.4907 0.4986; 0.0160 0.2588 0.7507; 0.7337 0.7580 0.5010; 0.7338 0.2589 0.5013; 0.5163 0.7584 0.7507; 0.5160 0.7585 0.2509; 0.4847 0.4910 0.9989; 0.4850 0.4911 0.4990; 0.5162 0.2595 0.7511; 0.2652 0.9904 0.2488; 0.2339 0.7594 0.0015; 0.2340 0.7587 0.5008; 0.2337 0.2582 0.0004", "Zr": "0.0159 0.7586 0.7511; 0.9867 0.4916 0.9992; 0.0164 0.2577 0.2511; 0.7646 0.9922 0.7486; 0.7649 0.9910 0.2497; 0.7338 0.7584 0.0016; 0.7642 0.4915 0.7485; 0.7647 0.4921 0.2495; 0.7345 0.2590 0.0014; 0.4852 0.9915 0.9989; 0.4859 0.9908 0.4992; 0.5154 0.2589 0.2515; 0.2644 0.9916 0.7491; 0.2648 0.4920 0.7488; 0.2646 0.4926 0.2487; 0.2337 0.2581 0.5014", "O": "0.8693 0.8542 0.8745; 0.8808 0.8526 0.6232; 0.8701 0.8515 0.3749; 0.8823 0.8528 0.1247; 0.9347 0.5863 0.8155; 0.8171 0.5864 0.5644; 0.9357 0.5869 0.3160; 0.8163 0.5863 0.0652; 0.8697 0.3526 0.8731; 0.8810 0.3518 0.6234; 0.8689 0.3530 0.3749; 0.8815 0.3533 0.1241; 0.9350 0.0871 0.8165; 0.8162 0.0863 0.5641; 0.9355 0.0851 0.3166; 0.8163 0.0856 0.0656; 0.6171 0.8931 0.8731; 0.6324 0.8917 0.6237; 0.6181 0.8920 0.3740; 0.6316 0.8930 0.1243; 0.6858 0.6607 0.8184; 0.5658 0.6582 0.5700; 0.6861 0.6612 0.3194; 0.5643 0.6588 0.0705; 0.6170 0.3940 0.8739; 0.6317 0.3929 0.6235; 0.6180 0.3939 0.3751; 0.6315 0.3945 0.1236; 0.6851 0.1610 0.8182; 0.5649 0.1599 0.5700; 0.6864 0.1604 0.3203; 0.5650 0.1597 0.0693; 0.3691 0.8516 0.8739; 0.3809 0.8509 0.6238; 0.3691 0.8519 0.3735; 0.3802 0.8520 0.1244; 0.4352 0.5866 0.8164; 0.3168 0.5867 0.5648; 0.4356 0.5867 0.3165; 0.3165 0.5872 0.0647; 0.3695 0.3523 0.8741; 0.3818 0.3530 0.6241; 0.3691 0.3539 0.3743; 0.3809 0.3530 0.1229; 0.4345 0.0870 0.8149; 0.3159 0.0854 0.5648; 0.4347 0.0850 0.3146; 0.3152 0.0865 0.0661; 0.1180 0.8940 0.8750; 0.1321 0.8931 0.6230; 0.1185 0.8945 0.3741; 0.1322 0.8944 0.1242; 0.1858 0.6600 0.8214; 0.0663 0.6585 0.5684; 0.1865 0.6619 0.3191; 0.0655 0.6605 0.0712; 0.1180 0.3925 0.8734; 0.1309 0.3935 0.6235; 0.1175 0.3942 0.3738; 0.1335 0.3924 0.1230; 0.1862 0.1613 0.8182; 0.0643 0.1584 0.5700; 0.1867 0.1594 0.3177; 0.0646 0.1597 0.0668"}}, "notes_on_the_results": {"doubts": ["In r²SCAN the tetragonal cell has distorted with the cell's own period, and only 0% of the Hf and Zr that could have eight bonds keep them. That can halve its permittivity. The other methods are in a less distorted form.", "The methods disagree widely on the tetragonal phase's mean static permittivity: from 24.3 to 140.3."]}, "run_times": ["one phase's search with PET-MAD, and its r²SCAN+rVV10 relaxations in our DFT code, 3 runs (96 atoms): 60 to 85 s each on 4 vCPUs (AMD EPYC).", "one phase's r²SCAN+rVV10 relaxations in our DFT code as a clamped film, with starts and steps from PET-MAD, 3 runs (96 atoms): 66 to 186 s each on 8 vCPUs (Intel Xeon).", "r²SCAN+rVV10 relaxations and responses to fields and strains, for 3 phases, in our DFT code (96 atoms): 3,739 s on 16 vCPUs (AMD EPYC).", "the phases relaxed again in r²SCAN, in our DFT code, with steps from PET-MAD (96 atoms): 213 s on 8 vCPUs (Intel Xeon).", "r²SCAN relaxations and responses to fields and strains, for 3 phases, in our DFT code (96 atoms): 4,670 s on 16 vCPUs (Intel Xeon).", "the phases relaxed again in PBEsol, in our DFT code, with steps from PET-MAD (96 atoms): 267 s on 8 vCPUs (Intel Xeon).", "PBEsol relaxations and responses to fields and strains, for 3 phases, in our DFT code (96 atoms): 3,490 s on 16 vCPUs (Intel Xeon).", "the phases relaxed again in LDA, in our DFT code, with steps from PET-MAD (96 atoms): 117 s on 8 vCPUs (Intel Xeon).", "LDA relaxations and responses to fields and strains, for 3 phases, in our DFT code (96 atoms): 1,298 s on 16 vCPUs (AMD EPYC).", "HSE06 single points in our DFT code, with a search for lower electronic states (96 atoms): 1,581 s on 16 vCPUs (Intel Xeon)."]}